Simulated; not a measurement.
{"formula": "Ba3Fe2PdO9", "space_group": "P-3m1", "property": "altermagnetism and spin splitting", "method": {"name": "r²SCAN+U (U = 2.5 eV on Fe)", "program": "dft", "known_error": "Its classing of a given order agreed with a second analysis for all 137 antiferromagnets in our tests, so it is as sure as the calculated order and structure."}, "notes": ["These values belong to the calculated collinear order, which may well not be the real one, and another order would have others.", "The remaining notes are on the crystal's structure and ground state.", "r²SCAN+U can choose the wrong magnetic order, or give one to a crystal that really has none."], "caution": "The crystal's structure or ground state is in some doubt; see the notes after the results.", "values": {"is_altermagnet": false, "largest_spin_moment_within_a_sphere_μB": 3.66}, "structure": {"cell": {"a": 5.641, "c": 6.934}, "sites": [["Ba", "1a", 0, 0, 0], ["Ba", "2d", "1/3", "2/3", 0.3359], ["Fe", "2d", "1/3", "2/3", 0.8381], ["Pd", "1b", 0, 0, 0.5], ["O", "3e", 0.5, 0, 0], ["O", "6i", 0.1686, 0.8314, 0.6693]], "relaxed_in": "r²SCAN+U (U = 2.5 eV on Fe)", "starting_structure": "a calculated one from the Alexandria database"}, "ground_state": {"method": "r²SCAN+U", "program": "dft", "energy_above_hull_meV_per_atom": 74, "magnetic_order": "antiferromagnetic", "kind_of_order_is_decided_in_this_method": false}, "notes_on_the_results": {"notes": ["In the calculated order, spins are parallel out to 5.64 Å, and opposed in all of the Fe–Fe pairs at 5.71 Å and in none at 6.89 Å. The real crystal's pattern can be another.", "It isn't an altermagnet, since a translation takes one spin's atoms to the other's, which makes the two spins' bands the same at every k-point. None of the orders that were searched is one.", "The remaining notes are on the crystal's structure and ground state.", "The magnetic order is undecided, since the lowest states are too close to rank with confidence.", "The ground state's Fermi level lies about 0.8 eV below a gap of about 0.6 eV, with 4 holes between them for every 30 atoms.", "The crystal comes out as a metal with its U, which suits insulators: a U favours moments, and an order of charges or orbitals that would open a gap can be missed."]}}